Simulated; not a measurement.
{"formula": "Ca3V2O8", "space_group": "C2/m", "property": "a calculation that gave no result", "of": {"calculation": "a search for hops in a learned potential", "settings": {"ion": "O", "by": "vacancy"}}, "method": {"name": "a search for hops in a learned potential, for the crystal as relaxed in r²SCAN", "program": "UPET 0.3.1, and the DFT code"}, "notes": ["The remaining notes are on the crystal's structure and ground state.", "In our tests on thirteen oxides of pentavalent V, the gap in r²SCAN was from 13% narrower than the measured one to 30% wider, and more often wider."], "structure": {"cell": {"a": 9.819, "b": 5.498, "c": 6.838, "beta": 114.37}, "sites": [["Ca", "2a", 0, 0, 0], ["Ca", "4i", 0.1763, 0, 0.5851], ["V", "4i", 0.3943, 0, 0.2079], ["O", "4i", 0.2577, 0, 0.3055], ["O", "4i", 0.3177, 0, 0.9387], ["O", "8j", -0.0013, 0.2407, 0.2947]], "relaxed_in": "r²SCAN", "starting_structure": "a calculated one from the Materials Project"}, "ground_state": {"method": "r²SCAN", "program": "dft", "energy_above_hull_meV_per_atom": 0, "magnetic_order": "none"}, "notes_on_the_results": {"notes": ["No barrier is given for O by vacancies, since the search in the learned potential failed to reach the saddle of a hop that may decide the barrier, and a second search, in PET-OMat, gave no sound path either. So DFT had no sound path to calculate. The search ran in the learned potential PET-MAD, in a supercell of 52 atoms that repeats every 8.8 Å, with the crystal's lattice held. The vacancy and its saddles were then relaxed again in a cell of 312 atoms (14.4 Å), whose energies are given. The potential has no notion of charge. In PET-MAD the perfect supercell is slightly unstable: relaxed from small random shifts, its atoms end up to 0.37 Å from their sites, and its energy falls by 2.5 meV per atom, or 0.13 eV in all. The hops are those of the distorted supercell, with one of each kind standing for the rest. The vacancy is lowest at O1. It is 0.02 eV higher when split, with one O between two empty sites, O3 and O3, that lie 2.80 Å apart (that O has 1 V at 1.72 Å and 3 Ca at 2.44 to 2.67 Å); 0.02 eV higher when spread out, with 2 O atoms off their sites in place of 3, whose sites span 5.00 Å; and 0.03 eV higher at O3. A plain vacancy at O2 isn't stable. Energies are counted from the vacancy's lowest form. The vacancy's lowest hops are one from O3 to O3, of 2.85 Å along b, with its saddle at 0.58 eV (1.38 in the smaller cell); one from the split form on O3/O3 to the split form on O3/O3, in which 3 atoms move together, by 2.85, 2.10 and 0.97 Å, at 0.65 eV (1.37 in the smaller cell); one from the spread-out form on O2/O3/O3 to O3, in which 3 atoms move together, by 2.85, 1.19 and 1.05 Å, at 0.65 eV (1.37 in the smaller cell); one from the spread-out form on O2/O3/O3 to O3, in which 2 atoms move together, by 1.70 and 1.05 Å, at 0.87 eV (1.11 in the smaller cell); one from O1 to the split form on O3/O3, in which 2 atoms move together, by 3.14 and 0.97 Å, at 1.31 eV in the smaller cell. A saddle that is given only for the smaller cell couldn't be followed into the larger. Of 40 candidate hops, 11 were followed to a saddle, and 4 of those proved to be several hops in a row. As the potential relaxes them, without DFT, the hops that it followed to a saddle cross the crystal along b at 2.93 eV, which is at best an upper limit. That figure doesn't count as a value. Halfway along, and roughly relaxed by the potential in the smaller cell, 2 hops whose saddles weren't reached lie at 0.28 eV (though its saddle is probably over 0.72) and 0.74 eV. The search broke down there, so that is no result. Every barrier, place, length and energy here, but the perfect crystal's, comes from structures that the learned potential relaxed and DFT didn't. Fixed settings of the search for hops, unless a run says otherwise: BFGS relaxes the defect's forms to 0.015 eV/Å or for 150 steps, whichever comes first. A band starts with 5 to 9 images between its ends, and has springs of 1 eV/Å² and the improved tangent. FIRE moves it to 0.3 eV/Å or for 25 steps, and then, with its top image climbing and looser limits for the others, to 0.04 eV/Å or for 80 steps. A band that passes a resting place is split there. A top image that hasn't settled is then moved on its own, by BFGS. A hop is given up if its ends relax to other places, if over 0.12 eV/Å is left on its top image, or if an atom jumps over 2.2 Å between images. In a larger cell BFGS relaxes each form and saddle to 0.01 eV/Å or for 110 steps, with a saddle kept from moving along its band. Any band still running 120 minutes into the search is stopped, and so is any relaxation at 180 minutes. Within one search, any second potential only recalculates the energies, with no atom moved, and its figures aren't given here.", "In hindsight, the atoms don't move in step in the hops whose moves are 2.85, 2.10 and 0.97 Å; and 2.85, 1.19 and 1.05 Å, though they're said to move together. At the top of each path, at least one of them has under a third of the fastest one's pace, for the length of its move."]}, "run_times": {"this_calculation": ["The learned potential PET-MAD, relaxations and nudged elastic bands for a vacancy's hops (51 atoms, at least 11 paths, minima and saddles relaxed again with 311 atoms): 62 min on 16 vCPUs (AMD EPYC).", "The learned potential PET-OMat, relaxations and nudged elastic bands for a vacancy's hops, unfinished (51 atoms): 2.1 min on 16 vCPUs (AMD EPYC).", "Together these used 17 vCPU-hours."]}}